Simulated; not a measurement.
{"formula": "BiAtCl2", "space_group": "C2/m", "property": "one free layer's structure and bands, and the energy to peel it off the crystal", "method": {"name": "r²SCAN+rVV10, with HSE06 for the gap that is marked so", "program": "dft", "known_error": "In our tests its exfoliation energies lay within the wide scatter of measurements for three crystals and 35% under the one measurement for a fourth, the gaps of 11 monolayers were on average a fifth narrower than tunnelling spectra give on a substrate (which itself narrows them), and the ionisation energies of three dichalcogenides were within 0.15 eV of the usual values on a substrate, so that with the narrow gaps their affinities came out 0.4 to 0.6 eV too large, while wide-gap BN's ionisation energy was 1.5 eV too small. Those tests were all without HSE06."}, "notes": ["Here k is in the reciprocal vectors of the layer's cell.", "The layer's other figures leave out spin–orbit coupling.", "The shortest contact between the crystal's layers is Cl–Cl.", "The layer was relaxed with about 14 Å of vacuum between its images, keeping its symmetry, and wasn't tested for distortions or unstable vibrations. Its cell is converged to about 0.3% by its stress, with any steps made between relaxations in fixed cells.", "The space group and the ground state are the bulk crystal's, as are the sizes of the errors in the later notes, though their warnings about the method hold for the layer too.", "The remaining notes are on the crystal's structure and ground state.", "Nearly all the compounds of At from which the hull is built are copies of like elements' compounds, so a missing competing phase is likelier than usual.", "Spin–orbit coupling, left out unless a result names it, is strong in At. In our r²SCAN tests it raised four astatides' formation energies by 0.2 eV per At atom, lowered KAtF₄'s by as much, and narrowed the astatides' gaps by up to 0.9 eV.", "Without spin–orbit coupling, the gap in r²SCAN+rVV10 of a compound of Pb, Bi or Po can be far wider than the real one, as it is in PbTe and Bi₂Te₃.", "With spin–orbit coupling a gap in r²SCAN+rVV10 is usually too narrow, so it needn't be nearer the real one than the gap without."], "caution": "Some of these results are doubtful; see the notes after them.", "structure": {"free_layer": {"layer_group_in_its_standard_setting": "c2/m11", "cell": {"a": 6.824, "b": 7.391, "gamma": 117.49}, "columns": ["element", "x", "y", "height_Å"], "atoms": [["Bi", 0.1647, 0.3294, 0.0], ["Bi", 0.8353, 0.6706, 0.0], ["At", 0.8145, 0.0, -1.889], ["At", 0.1855, 0.0, 1.889], ["Cl", 0.1425, 0.6307, -1.543], ["Cl", 0.5118, 0.3693, -1.543], ["Cl", 0.4882, 0.6307, 1.543], ["Cl", 0.8575, 0.3693, 1.543]], "relaxed_in": "r²SCAN+rVV10"}, "bulk_crystal": {"cell": {"a": 6.782, "b": 13.231, "c": 6.483, "beta": 99.52}, "sites": [["Bi", "4g", 0, 0.1639, 0], ["At", "4i", 0.2329, 0, 0.2932], ["Cl", "8j", 0.2097, 0.315, 0.2412]], "relaxed_in": "r²SCAN+rVV10", "starting_structure": "a guess, made by putting other elements into another crystal's structure, with its cell estimated from like compounds, by learned potentials and a fit to DFT's volumes"}}, "values": {"exfoliation_energy_meV_per_Å2": 11.4, "exfoliation_energy_meV_per_atom": 64, "layer_band_gap_eV": 2.95, "layer_gap_is_direct": false, "layer_least_direct_gap_eV": 3.07, "layer_valence_top_at": "a point near k = (0, 0.26)", "layer_conduction_bottom_at": "Γ", "layer_band_gap_hse06_eV": 3.35, "layer_band_gap_with_spin_orbit_eV": 1.73, "layer_ionisation_energy_eV": 6.86, "layer_electron_affinity_eV": 3.92, "layer_magnetic_order": "none", "layer_thickness_between_outermost_nuclei_Å": 3.78, "layer_strain_when_freed_percent": {"least": -0.9, "greatest": 0.6}, "layer_spacing_in_the_crystal_Å": 6.39, "shortest_contact_between_layers_Å": 3.73}, "ground_state": {"method": "r²SCAN+rVV10", "program": "dft", "energy_above_hull_meV_per_atom": 25, "magnetic_order": "none"}, "notes_on_the_results": {"notes": ["Where the edges lie is less sure than the gap, since other valleys may come close.", "In HSE06, by the DFT code, at the same positions and without spin–orbit coupling, the layer's gap is 3.35 eV, indirect by 0.12 eV. The crystal's gap in HSE06 is 2.93 eV.", "In the DFT code's r²SCAN+rVV10, the layer's gap is 1.73 eV with spin–orbit coupling and 2.95 eV without."]}, "run_times": {"this_property": ["r²SCAN+rVV10 single point, 11 runs (8 atoms): from 16 s to 38 s (both of those: 80 k-points) on 4 vCPUs, summing to 4.2 min.", "r²SCAN+rVV10 relaxation in a fixed cell, 5 runs (8 atoms, 16 k-points, cell with vacuum): from 21 s (2 steps) to 48 s (4 steps) on 16 vCPUs (Intel Xeon), summing to 3.2 min.", "r²SCAN+rVV10 single point with band energies, 6 runs (8 atoms, cell with vacuum): from 15 s (12 k-points, bands at 30 k-points) to 42 s (16 k-points, bands at 25 k-points) on 16 vCPUs (Intel Xeon), summing to 2.5 min.", "HSE06 single point with band energies (8 atoms, 12 k-points, bands at 3 k-points, cell with vacuum): 24 s on 32 vCPUs (Intel Xeon).", "HSE06 single point with band energies (8 atoms, 36 k-points, bands at 4 k-points): 32 s on 16 vCPUs (Intel Xeon).", "r²SCAN+rVV10+SOC single point with band energies, 2 runs (8 atoms, 12 k-points, cell with vacuum): 63 s (bands at 13 k-points) and 28 min (with a search for the band edges over many further k-points) on 16 vCPUs (Intel Xeon).", "Together these used 9.9 vCPU-hours."]}}